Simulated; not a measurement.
{"formula": "RbIO2F2", "space_group": "Pca2_1", "property": "infrared spectrum", "method": {"name": "r²SCAN, from the harmonic vibrations at Γ and the Born charges", "program": "dft", "known_error": "In our tests of r²SCAN on 200 measured infrared and Raman lines of 41 crystals, half of the frequencies were within 1.6% and nine in ten within 7%, soft ones worst, but no intensity was compared with a measurement."}, "notes": ["By symmetry, the optical modes are 18A2, seen in Raman spectra alone; and 17A1 + 17B1 + 17B2, seen in both Raman and infrared spectra.", "Only a few kinds of bond are examined in naming a mode's motion, so it may also stretch others.", "The lines are at their harmonic, transverse frequencies. Stability away from Γ wasn't calculated. Intensities are areas, averaged over directions and for a mole of the formula as it's written. A relative one has the largest as 100, and is null where symmetry forbids the line. Brackets give the direction of the field that is absorbed. Only the main shares of the kinetic energy are given.", "The values leave out spin–orbit coupling.", "The remaining notes are on the crystal's structure and ground state.", "The gap of a halide in r²SCAN is typically 25 to 35% too narrow, by our tests.", "With spin–orbit coupling a gap in r²SCAN is usually too narrow, so it needn't be nearer the real one than the gap without."], "structure": {"cell": {"a": 8.529, "b": 6.189, "c": 8.615}, "sites": [["Rb", "4a", 0.2096, 0.0343, 0], ["I", "4a", 0.0046, 0.4452, 0.2792], ["O", "4a", 0.034, 0.6335, 0.9747], ["O", "4a", 0.2028, 0.3569, 0.2571], ["F", "4a", 0.0692, 0.852, 0.7052], ["F", "4a", 0.0725, 0.7412, 0.3491]], "relaxed_in": "r²SCAN", "starting_structure": "a calculated one from the Materials Project"}, "values": {"infrared_active_lines": 51, "strongest_line_cm-1": 796, "its_intensity_km_per_mol": 401, "total_intensity_km_per_mol": 1781, "highest_polar_longitudinal_frequency_cm-1": 858, "lines": [{"frequency_cm-1": 28, "symmetry": "A2", "relative_intensity": null, "raman_active": true, "kinetic_energy": "Rb 33%, I 28%, O 27%"}, {"frequency_cm-1": 41, "symmetry": "A1 (∥ c)", "relative_intensity": 0, "raman_active": true, "kinetic_energy": "Rb 60%, I 20%"}, {"frequency_cm-1": 46, "symmetry": "A1 (∥ c)", "relative_intensity": 0, "raman_active": true, "kinetic_energy": "I 54%, O 23%, F 16%", "motion": "shifts IO₂F₂ groups"}, {"frequency_cm-1": 46, "symmetry": "B1 (∥ a)", "relative_intensity": 0, "raman_active": true, "kinetic_energy": "I 40%, Rb 22%, F 20%", "motion": "shifts IO₂F₂ groups"}, {"frequency_cm-1": 50, "symmetry": "A2", "relative_intensity": null, "raman_active": true, "kinetic_energy": "O 53%, I 31%"}, {"frequency_cm-1": 54, "symmetry": "B2 (∥ b)", "relative_intensity": 0, "raman_active": true, "kinetic_energy": "Rb 76%"}, {"frequency_cm-1": 60, "symmetry": "B2 (∥ b)", "relative_intensity": 0, "raman_active": true, "kinetic_energy": "F 53%, Rb 19%, O 16%", "motion": "turns IO₂F₂ groups"}, {"frequency_cm-1": 61, "symmetry": "A2", "relative_intensity": null, "raman_active": true, "kinetic_energy": "I 52%, Rb 17%, F 16%", "motion": "shifts IO₂F₂ groups"}, {"frequency_cm-1": 62, "symmetry": "B1 (∥ a)", "relative_intensity": 0, "raman_active": true, "kinetic_energy": "F 44%, I 25%, Rb 25%"}, {"frequency_cm-1": 69, "symmetry": "A1 (∥ c)", "relative_intensity": 0, "raman_active": true, "kinetic_energy": "Rb 61%, I 19%"}, {"frequency_cm-1": 73, "symmetry": "A2", "relative_intensity": null, "raman_active": true, "kinetic_energy": "Rb 52%, I 29%, F 15%"}, {"frequency_cm-1": 74, "symmetry": "B1 (∥ a)", "relative_intensity": 5, "raman_active": true, "kinetic_energy": "Rb 61%, I 20%"}, {"frequency_cm-1": 75, "symmetry": "B2 (∥ b)", "relative_intensity": 0, "raman_active": true, "kinetic_energy": "Rb 63%, F 23%"}, {"frequency_cm-1": 77, "symmetry": "A1 (∥ c)", "relative_intensity": 0, "raman_active": true, "kinetic_energy": "I 40%, Rb 31%, F 22%", "motion": "shifts IO₂F₂ groups"}, {"frequency_cm-1": 82, "symmetry": "B1 (∥ a)", "relative_intensity": 0, "raman_active": true, "kinetic_energy": "Rb 77%"}, {"frequency_cm-1": 84, "symmetry": "A2", "relative_intensity": null, "raman_active": true, "kinetic_energy": "Rb 39%, F 37%, O 19%"}, {"frequency_cm-1": 84, "symmetry": "B2 (∥ b)", "relative_intensity": 2, "raman_active": true, "kinetic_energy": "I 43%, F 24%, O 24%", "motion": "shifts IO₂F₂ groups"}, {"frequency_cm-1": 86, "symmetry": "A1 (∥ c)", "relative_intensity": 3, "raman_active": true, "kinetic_energy": "Rb 75%"}, {"frequency_cm-1": 91, "symmetry": "A2", "relative_intensity": null, "raman_active": true, "kinetic_energy": "Rb 56%, F 27%"}, {"frequency_cm-1": 92, "symmetry": "B1 (∥ a)", "relative_intensity": 0, "raman_active": true, "kinetic_energy": "F 48%, Rb 33%", "motion": "turns IO₂F₂ groups"}, {"frequency_cm-1": 98, "symmetry": "B2 (∥ b)", "relative_intensity": 0, "raman_active": true, "kinetic_energy": "F 50%, Rb 28%"}, {"frequency_cm-1": 99, "symmetry": "A2", "relative_intensity": null, "raman_active": true, "kinetic_energy": "Rb 59%, F 21%"}, {"frequency_cm-1": 101, "symmetry": "B2 (∥ b)", "relative_intensity": 9, "raman_active": true, "kinetic_energy": "Rb 53%, I 25%, F 16%"}, {"frequency_cm-1": 104, "symmetry": "B1 (∥ a)", "relative_intensity": 0, "raman_active": true, "kinetic_energy": "I 43%, F 28%, O 19%", "motion": "shifts IO₂F₂ groups"}, {"frequency_cm-1": 106, "symmetry": "A1 (∥ c)", "relative_intensity": 0, "raman_active": true, "kinetic_energy": "F 61%, Rb 20%, O 19%", "motion": "turns IO₂F₂ groups"}, {"frequency_cm-1": 113, "symmetry": "A1 (∥ c)", "relative_intensity": 3, "raman_active": true, "kinetic_energy": "O 69%", "motion": "turns IO₂F₂ groups"}, {"frequency_cm-1": 115, "symmetry": "A2", "relative_intensity": null, "raman_active": true, "kinetic_energy": "F 41%, I 27%, O 18%"}, {"frequency_cm-1": 116, "symmetry": "B2 (∥ b)", "relative_intensity": 2, "raman_active": true, "kinetic_energy": "F 38%, I 29%, O 20%"}, {"frequency_cm-1": 120, "symmetry": "B1 (∥ a)", "relative_intensity": 0, "raman_active": true, "kinetic_energy": "F 47%, Rb 39%", "motion": "turns IO₂F₂ groups"}, {"frequency_cm-1": 123, "symmetry": "A1 (∥ c)", "relative_intensity": 0, "raman_active": true, "kinetic_energy": "F 67%, O 28%", "motion": "turns IO₂F₂ groups"}, {"frequency_cm-1": 123, "symmetry": "A2", "relative_intensity": null, "raman_active": true, "kinetic_energy": "F 61%, Rb 22%", "motion": "turns IO₂F₂ groups"}, {"frequency_cm-1": 132, "symmetry": "B2 (∥ b)", "relative_intensity": 1, "raman_active": true, "kinetic_energy": "O 62%, F 23%", "motion": "turns IO₂F₂ groups"}, {"frequency_cm-1": 146, "symmetry": "B1 (∥ a)", "relative_intensity": 0, "raman_active": true, "kinetic_energy": "O 74%, F 22%", "motion": "turns IO₂F₂ groups"}, {"frequency_cm-1": 182, "symmetry": "A1 (∥ c)", "relative_intensity": 6, "raman_active": true, "kinetic_energy": "F 76%", "motion": "bends IO₂F₂ groups"}, {"frequency_cm-1": 183, "symmetry": "A2", "relative_intensity": null, "raman_active": true, "kinetic_energy": "F 74%", "motion": "bends IO₂F₂ groups"}, {"frequency_cm-1": 186, "symmetry": "B1 (∥ a)", "relative_intensity": 7, "raman_active": true, "kinetic_energy": "F 72%", "motion": "bends IO₂F₂ groups"}, {"frequency_cm-1": 186, "symmetry": "A1 (∥ c)", "relative_intensity": 3, "raman_active": true, "kinetic_energy": "F 72%, I 21%", "motion": "bends IO₂F₂ groups"}, {"frequency_cm-1": 191, "symmetry": "B2 (∥ b)", "relative_intensity": 2, "raman_active": true, "kinetic_energy": "F 67%, O 20%", "motion": "bends IO₂F₂ groups"}, {"frequency_cm-1": 205, "symmetry": "A2", "relative_intensity": null, "raman_active": true, "kinetic_energy": "F 62%, I 28%", "motion": "bends IO₂F₂ groups"}, {"frequency_cm-1": 209, "symmetry": "B1 (∥ a)", "relative_intensity": 6, "raman_active": true, "kinetic_energy": "F 64%, I 21%, O 15%", "motion": "bends IO₂F₂ groups"}, {"frequency_cm-1": 222, "symmetry": "B2 (∥ b)", "relative_intensity": 0, "raman_active": true, "kinetic_energy": "F 65%, I 25%", "motion": "bends IO₂F₂ groups"}, {"frequency_cm-1": 302, "symmetry": "B2 (∥ b)", "relative_intensity": 0, "raman_active": true, "kinetic_energy": "O 76%, F 23%", "motion": "bends IO₂F₂ groups"}, {"frequency_cm-1": 304, "symmetry": "A1 (∥ c)", "relative_intensity": 0, "raman_active": true, "kinetic_energy": "O 73%, F 27%", "motion": "bends IO₂F₂ groups"}, {"frequency_cm-1": 305, "symmetry": "A2", "relative_intensity": null, "raman_active": true, "kinetic_energy": "O 75%, F 24%", "motion": "bends IO₂F₂ groups"}, {"frequency_cm-1": 307, "symmetry": "B1 (∥ a)", "relative_intensity": 0, "raman_active": true, "kinetic_energy": "O 74%, F 25%", "motion": "bends IO₂F₂ groups"}, {"frequency_cm-1": 332, "symmetry": "A1 (∥ c)", "relative_intensity": 12, "raman_active": true, "kinetic_energy": "O 78%", "motion": "bends IO₂F₂ groups"}, {"frequency_cm-1": 337, "symmetry": "B1 (∥ a)", "relative_intensity": 5, "raman_active": true, "kinetic_energy": "O 72%, F 22%", "motion": "bends IO₂F₂ groups"}, {"frequency_cm-1": 339, "symmetry": "A2", "relative_intensity": null, "raman_active": true, "kinetic_energy": "O 68%, F 27%", "motion": "bends IO₂F₂ groups"}, {"frequency_cm-1": 340, "symmetry": "B2 (∥ b)", "relative_intensity": 3, "raman_active": true, "kinetic_energy": "O 68%, F 27%", "motion": "bends IO₂F₂ groups"}, {"frequency_cm-1": 343, "symmetry": "A1 (∥ c)", "relative_intensity": 3, "raman_active": true, "kinetic_energy": "O 72%, F 22%", "motion": "bends IO₂F₂ groups"}, {"frequency_cm-1": 345, "symmetry": "B1 (∥ a)", "relative_intensity": 3, "raman_active": true, "kinetic_energy": "O 76%, I 17%", "motion": "bends IO₂F₂ groups"}, {"frequency_cm-1": 350, "symmetry": "A2", "relative_intensity": null, "raman_active": true, "kinetic_energy": "O 83%", "motion": "bends IO₂F₂ groups"}, {"frequency_cm-1": 351, "symmetry": "B2 (∥ b)", "relative_intensity": 12, "raman_active": true, "kinetic_energy": "O 77%, I 17%", "motion": "bends IO₂F₂ groups"}, {"frequency_cm-1": 392, "symmetry": "A1 (∥ c)", "relative_intensity": 17, "raman_active": true, "kinetic_energy": "F 67%, I 29%", "motion": "stretches I–F antisymmetrically"}, {"frequency_cm-1": 402, "symmetry": "A2", "relative_intensity": null, "raman_active": true, "kinetic_energy": "F 72%, I 26%", "motion": "stretches I–F antisymmetrically"}, {"frequency_cm-1": 416, "symmetry": "B2 (∥ b)", "relative_intensity": 45, "raman_active": true, "kinetic_energy": "F 85%", "motion": "stretches I–F"}, {"frequency_cm-1": 416, "symmetry": "B1 (∥ a)", "relative_intensity": 18, "raman_active": true, "kinetic_energy": "F 79%, I 19%", "motion": "stretches I–F"}, {"frequency_cm-1": 446, "symmetry": "A2", "relative_intensity": null, "raman_active": true, "kinetic_energy": "F 94%", "motion": "stretches I–F"}, {"frequency_cm-1": 446, "symmetry": "B1 (∥ a)", "relative_intensity": 3, "raman_active": true, "kinetic_energy": "F 90%", "motion": "stretches I–F"}, {"frequency_cm-1": 450, "symmetry": "B2 (∥ b)", "relative_intensity": 68, "raman_active": true, "kinetic_energy": "F 79%, I 17%", "motion": "stretches I–F"}, {"frequency_cm-1": 457, "symmetry": "A1 (∥ c)", "relative_intensity": 0, "raman_active": true, "kinetic_energy": "F 98%", "motion": "stretches I–F symmetrically"}, {"frequency_cm-1": 789, "symmetry": "A1 (∥ c)", "relative_intensity": 51, "raman_active": true, "kinetic_energy": "O 87%", "motion": "stretches I–O antisymmetrically"}, {"frequency_cm-1": 796, "symmetry": "B1 (∥ a)", "relative_intensity": 100, "raman_active": true, "kinetic_energy": "O 89%", "motion": "stretches I–O"}, {"frequency_cm-1": 805, "symmetry": "A2", "relative_intensity": null, "raman_active": true, "kinetic_energy": "O 88%", "motion": "stretches I–O"}, {"frequency_cm-1": 812, "symmetry": "A1 (∥ c)", "relative_intensity": 45, "raman_active": true, "kinetic_energy": "O 91%", "motion": "stretches I–O symmetrically"}, {"frequency_cm-1": 833, "symmetry": "B2 (∥ b)", "relative_intensity": 0, "raman_active": true, "kinetic_energy": "O 86%", "motion": "stretches I–O antisymmetrically"}, {"frequency_cm-1": 842, "symmetry": "A2", "relative_intensity": null, "raman_active": true, "kinetic_energy": "O 89%", "motion": "stretches I–O"}, {"frequency_cm-1": 847, "symmetry": "B2 (∥ b)", "relative_intensity": 4, "raman_active": true, "kinetic_energy": "O 91%", "motion": "stretches I–O symmetrically"}, {"frequency_cm-1": 853, "symmetry": "B1 (∥ a)", "relative_intensity": 4, "raman_active": true, "kinetic_energy": "O 88%", "motion": "stretches I–O"}]}, "ground_state": {"method": "r²SCAN", "program": "dft", "energy_above_hull_meV_per_atom": 0, "magnetic_order": "none"}, "notes_on_the_results": {"notes": ["The Born charges, as means over directions and each element's atoms, are 1.28 for Rb, 3.67 for I, −1.35 for O and −1.13 for F. A line's dipole needn't follow from the mean Born charges, since their principal values run from −2.40 to −0.80 for O and from −2.15 to −0.56 for F."]}, "run_times": {"this_property": ["r²SCAN DFPT Γ-point phonons, permittivity and Born charges with their ground state (24 atoms, 24 k-points, further k-points of its own for the field's response): 1.8 min on 16 vCPUs (AMD EPYC)."]}}